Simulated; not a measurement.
{"property": "hyperfine couplings of a paramagnetic defect, as ESR and ENDOR would see them", "host": "orthorhombic Si₂N₂O", "formula": "Si2N2O", "defect": "F on a site of O next to P on a site of Si", "symbol": "F_O–P_Si", "charge": -1, "spin_S": "1/2", "method": "Every coupling is calculated by DFT, and not measured, in the plane-wave PAW program VASP 6.6.1 (a patched build), with the tensors as in Szász, Hornos, Marsman and Gali (Phys. Rev. B 88, 075202). Each is under its method's name: the screened hybrid HSE06; DD-PBE0, an unscreened hybrid with a share of 1/ε∞ = 0.311 of exact exchange (with ε∞ from r²SCAN in our DFT code); the meta-GGA r²SCAN; or the GGA PBEsol. With less exact exchange a trapped carrier tends to spread further. The cell has 160 sites, on r²SCAN's lattice from our DFT code, with the Γ point alone, a cutoff of 400 eV and the PAW files F, N, O, P_GW and Si_GW. The starting structure and the spin came from an earlier search over sites, shapes and spins, in r²SCAN and HSE06 in our DFT code. HSE06 relaxed it at that spin, aiming at forces under 0.05 eV/Å. Each method was then made self-consistent at that one structure and spin, from HSE06's orbitals. The contact term includes VASP's perturbative term for the core's polarisation at F, N and O, which VASP finds with a GGA's potential in every method. It leaves out the frozen core's polarisation at P and Si. The calculation is scalar-relativistic, with no spin–orbit coupling, and so has no g shift and no orbital term. It has no vibrations either. Nuclear spins, moments and abundances are from EasySpin's table, after Stone (IAEA INDC(NDS)-0658 and 0650).", "lab_check": "For nuclei other than transition-metal guests' own, the method passed its check against 73 measured couplings of 45 centres: HSE06's median error in a coupling's size was 7%, with 65 within 30%. DD-PBE0's was 7%, r²SCAN's 10% and PBEsol's 19%. HSE06's median error in 16 measured quadrupole couplings' sizes was 8%, and 58 of 71 centres had the point group of their source's model. Signs weren't checked, and many of the measured values were read from abstracts or from others' tables. Another 8 measured centres have no finished calculation.", "known_error": "In tests in HSE06 on a few centres, the largest coupling of the atom with the most spin changed by up to 7% in a cell twice as large (5 centres, in SiC, AlN, Si₃N₄ and HfO₂), by up to 3% with a higher cutoff and finer grids (9 centres), and by under 1% when relaxed further (10). In the first two of those tests, weaker couplings changed by up to 11% and 6%. All of those were at the Γ point. For five more centres in smaller cells of InGaZnO₄, In₂O₃ and ZnO, three of them at a mean-value point, the higher cutoff and finer grids changed none by over 4%. In narrower gaps the spin reaches further, and the errors are larger: for Se⁺ in Si, in PBEsol, 512 sites on a mesh changed the nearest Si's coupling by about 20%, and a weaker one by over a factor of two. Each PAW file was tested on a few small radicals or free ions, against all-electron X2C in PySCF in the same functional, with the coupling's operator by our own code. Each isotope below has VASP's error in a for the worst test with s-like spin, and for the worst with pure p or d spin, whose a comes from polarisation alone, where there was such a test. Those errors are percentages of the all-electron HSE06 value, and a positive one lies on the side away from zero. With p or d spin, much of r²SCAN's and PBEsol's difference from HSE06 in a is this error in the core's treatment, so b and the atoms' spins compare the functionals more fairly. The field gradients weren't tested in that way. Quadrupole couplings of B, Zn, Ga, Ge and In may be somewhat off. Searching 61 defects again, with three times the random moves, found a lower state at 7 of their 183 stable charges (4%).", "definitions": "Couplings are for H = S·A·I, with the state's whole spin S, and include the sign of the isotope's magnetic moment. The isotropic part a is the contact term. The axial part b is half of the dipolar principal value of largest size, so an axial tensor has a + 2b along its axis and a − b across it. At g = 2, 28.0 MHz splits a line by 1 mT. Vzz is the electric field gradient's principal value of largest size, and η is |Vxx − Vyy|/|Vzz|. In the methods other than HSE06, b and Vzz are from the principal values whose axes lie nearest to HSE06's. An atom's spin is the net spin, in electrons, of all the space that is nearer to it than to any other atom, so a vacancy's is shared among its neighbours. The parts by angular momentum are those within its PAW sphere, which misses much of a diffuse orbital and can take in some of a neighbour's. Places are in Å from the defect's middle. They and the axes are in the Cartesian frame of the primitive cell below. A small v is a vacancy.", "notes": ["In the search this charge was never the lowest, at any Fermi level in the gap, so it would be seen only out of equilibrium, as after light or irradiation."], "structure_in_HSE06": {"in_words": "One F lies on a 2-fold site of O, with 1 Si at 1.59 Å. One P lies between the sites, with 3 N at 1.74 to 2.13 Å and 1 Si at 2.49 Å. A 4-fold site of Si is empty, 1.78 Å from the F and 1.57 Å from the P. Those two atoms are 3.33 Å apart.", "atoms_as_element_x_y_z_spin": ["F 1.66 0.26 0.25 0.00", "P -1.61 -0.12 -0.23 0.44", "Si 3.18 -0.13 -0.02 0.00", "N -0.60 -0.29 -1.65 0.04", "N -0.95 1.13 0.79 0.05", "N -0.53 -1.68 0.75 0.13"]}, "spin_on_all_atoms_by_element": {"HSE06": {"F": 0.0, "N": 0.27, "O": 0.09, "P": 0.44, "Si": 0.21}, "DD-PBE0": {"F": 0.0, "N": 0.27, "O": 0.08, "P": 0.44, "Si": 0.2}, "r²SCAN": {"F": 0.0, "N": 0.27, "O": 0.09, "P": 0.43, "Si": 0.21}, "PBEsol": {"F": 0.0, "N": 0.28, "O": 0.09, "P": 0.41, "Si": 0.22}}, "isotopes": {"³¹P": {"I": "1/2", "γ/2π_MHz/T": 17.251, "natural_abundance_percent": 100.0, "tests_on_radicals": {"with s-like spin": {"all_electron_a_in_HSE06_MHz": 1159, "VASP's_error_percent": {"HSE06": 2, "r²SCAN": -4, "PBEsol": 3}}, "with pure p spin": {"all_electron_a_in_HSE06_MHz": 131, "VASP's_error_percent": {"HSE06": 14, "r²SCAN": -21, "PBEsol": 31}}, "VASP's_error_in_b_in_HSE06_percent": -1}}, "¹⁹F": {"I": "1/2", "γ/2π_MHz/T": 40.078, "natural_abundance_percent": 100.0, "tests_on_radicals": {"with s-like spin": {"all_electron_a_in_HSE06_MHz": 999, "VASP's_error_percent": {"HSE06": -1, "r²SCAN": 7, "PBEsol": 0}}, "with pure p spin": {"all_electron_a_in_HSE06_MHz": 153, "VASP's_error_percent": {"HSE06": 32, "r²SCAN": 205, "PBEsol": 59}}, "VASP's_error_in_b_in_HSE06_percent": 1}}, "²⁹Si": {"I": "1/2", "γ/2π_MHz/T": -8.465, "natural_abundance_percent": 4.6832, "tests_on_radicals": {"with s-like spin": {"all_electron_a_in_HSE06_MHz": -416, "VASP's_error_percent": {"HSE06": 1, "r²SCAN": -5, "PBEsol": 2}}, "with pure p spin": {"all_electron_a_in_HSE06_MHz": -145, "VASP's_error_percent": {"HSE06": 3, "r²SCAN": -15, "PBEsol": 8}}, "VASP's_error_in_b_in_HSE06_percent": -1}}, "¹⁴N": {"I": "1", "γ/2π_MHz/T": 3.078, "Q_barn": 0.02044, "natural_abundance_percent": 99.632, "tests_on_radicals": {"with s-like spin": {"all_electron_a_in_HSE06_MHz": 127, "VASP's_error_percent": {"HSE06": 2, "r²SCAN": 13, "PBEsol": 5}}, "with pure p spin": {"all_electron_a_in_HSE06_MHz": 26.2, "VASP's_error_percent": {"HSE06": 6, "r²SCAN": 67, "PBEsol": 22}}, "VASP's_error_in_b_in_HSE06_percent": 3}}, "¹⁷O": {"I": "5/2", "γ/2π_MHz/T": -5.774, "Q_barn": -0.0256, "natural_abundance_percent": 0.038, "tests_on_radicals": {"with s-like spin": {"all_electron_a_in_HSE06_MHz": -275, "VASP's_error_percent": {"HSE06": 3, "r²SCAN": 15, "PBEsol": 6}}, "with pure p spin": {"all_electron_a_in_HSE06_MHz": -58.8, "VASP's_error_percent": {"HSE06": 5, "r²SCAN": 69, "PBEsol": 19}}, "VASP's_error_in_b_in_HSE06_percent": 2}}}, "about_the_shells": "No symmetry was imposed on the runs. The approximate point group has those of the crystal's operations that keep the nearby atoms within 0.07 Å (0.2 Å in a flexible network, if its bonds match), and the main spins and their couplings within 15%, in HSE06 or on a mesh if one was run. Spins and tensors are averaged over it, since the supercell and its k-point often have less symmetry than the defect. Where they split like nuclei by more than that, the group found is too low. A shell is the nuclei of one element that lie about as far from the defect's middle and whose principal values match within about 5% of the largest, by symmetry or by chance. Its values are their mean, and its place, neighbours and axis are those of one of them. Only the defect's own atoms, those with the most spin and the most strongly coupled are given, and none that lies nearly as close to the defect's image in the next cell. The values are for one frozen structure, whose spin can be gathered on fewer atoms than ESR finds. A real centre that hops or tunnels between like distortions shows their average, and one on another of the host's sites may differ.", "approximate_point_group": "C1", "shells": [{"nucleus": "³¹P", "count": 1, "role": "the defect's own and the one with the most spin in HSE06", "place_Å": "-1.61 -0.12 -0.23", "neighbours": "3 N at 1.74 to 2.13 Å and 1 Si at 2.49 Å", "spin_on_each_atom": {"HSE06": 0.438, "DD-PBE0": 0.443, "r²SCAN": 0.431, "PBEsol": 0.412}, "spin_in_its_sphere_in_HSE06": {"s": 0.016, "p": 0.24, "d": 0.032}, "isotropic_a_MHz": {"HSE06": 241, "DD-PBE0": 258, "r²SCAN": 308, "PBEsol": 198}, "axial_b_MHz": {"HSE06": 183, "DD-PBE0": 186, "r²SCAN": 180, "PBEsol": 167}, "principal_values_in_HSE06_MHz": [607, 74.1, 43.1], "axis_of_b_in_HSE06": "-0.12 0.84 -0.52"}, {"nucleus": "¹⁹F", "count": 1, "role": "the defect's own", "place_Å": "1.66 0.26 0.25", "from_the_nearest_atom_with_the_most_spin_Å": 3.33, "neighbours": "1 Si at 1.59 Å", "spin_on_each_atom": {"HSE06": 0.0, "DD-PBE0": 0.0, "r²SCAN": 0.0, "PBEsol": 0.0}, "isotropic_a_MHz": {"HSE06": -0.7, "DD-PBE0": -0.83, "r²SCAN": -1.24, "PBEsol": -0.15}, "core's_part_of_a_in_HSE06_MHz": -0.01, "axial_b_MHz": {"HSE06": 1.03, "DD-PBE0": 1.05, "r²SCAN": 1.01, "PBEsol": 1.02}, "principal_values_in_HSE06_MHz": [-1.97, -1.5, 1.36], "axis_of_b_in_HSE06": "0.99 0.11 0.10"}, {"nucleus": "²⁹Si", "count": 1, "place_Å": "-0.10 -1.77 -2.36", "from_the_nearest_atom_with_the_most_spin_Å": 3.09, "neighbours": "1 O at 1.63 Å and 3 N at 1.71 to 1.75 Å", "spin_on_each_atom": {"HSE06": 0.02, "DD-PBE0": 0.02, "r²SCAN": 0.022, "PBEsol": 0.021}, "spin_in_its_sphere_in_HSE06": {"s": 0.009, "p": 0.01, "d": 0.001}, "isotropic_a_MHz": {"HSE06": -86.4, "DD-PBE0": -84.7, "r²SCAN": -92.3, "PBEsol": -92.9}, "axial_b_MHz": {"HSE06": -3.79, "DD-PBE0": -3.81, "r²SCAN": -3.92, "PBEsol": -3.64}, "principal_values_in_HSE06_MHz": [-94.0, -82.8, -82.4], "axis_of_b_in_HSE06": "-0.11 0.85 0.52"}, {"nucleus": "¹⁴N", "count": 1, "place_Å": "-0.53 -1.68 0.75", "from_the_nearest_atom_with_the_most_spin_Å": 2.13, "neighbours": "2 Si at 1.66 to 1.67 Å and 1 P at 2.13 Å", "spin_on_each_atom": {"HSE06": 0.125, "DD-PBE0": 0.127, "r²SCAN": 0.125, "PBEsol": 0.121}, "spin_in_its_sphere_in_HSE06": {"s": 0.021, "p": 0.074}, "isotropic_a_MHz": {"HSE06": 61.9, "DD-PBE0": 63.2, "r²SCAN": 63.6, "PBEsol": 56.9}, "core's_part_of_a_in_HSE06_MHz": -4.48, "axial_b_MHz": {"HSE06": 5.43, "DD-PBE0": 5.5, "r²SCAN": 5.48, "PBEsol": 5.08}, "principal_values_in_HSE06_MHz": [72.8, 56.6, 56.3], "axis_of_b_in_HSE06": "-0.62 0.73 -0.28", "quadrupole_coupling_eQVzz/h_MHz": {"HSE06": -1.88, "DD-PBE0": -1.89, "r²SCAN": -1.83, "PBEsol": -1.79}, "η_in_HSE06": 0.55}, {"nucleus": "²⁹Si", "count": 1, "place_Å": "-0.06 3.72 -2.46", "from_the_nearest_atom_with_the_most_spin_Å": 4.7, "neighbours": "1 O at 1.63 Å and 3 N at 1.70 to 1.73 Å", "spin_on_each_atom": {"HSE06": 0.011, "DD-PBE0": 0.011, "r²SCAN": 0.012, "PBEsol": 0.012}, "spin_in_its_sphere_in_HSE06": {"s": 0.005, "p": 0.006, "d": 0.001}, "isotropic_a_MHz": {"HSE06": -45.7, "DD-PBE0": -43.9, "r²SCAN": -50.3, "PBEsol": -53.6}, "axial_b_MHz": {"HSE06": -2.31, "DD-PBE0": -2.29, "r²SCAN": -2.45, "PBEsol": -2.38}, "principal_values_in_HSE06_MHz": [-50.3, -43.4, -43.3], "axis_of_b_in_HSE06": "0.52 0.72 -0.46"}, {"nucleus": "¹⁷O", "count": 1, "place_Å": "-3.00 0.68 -2.58", "from_the_nearest_atom_with_the_most_spin_Å": 2.84, "neighbours": "2 Si at 1.59 to 1.62 Å", "spin_on_each_atom": {"HSE06": 0.048, "DD-PBE0": 0.048, "r²SCAN": 0.049, "PBEsol": 0.051}, "spin_in_its_sphere_in_HSE06": {"s": 0.003, "p": 0.027}, "isotropic_a_MHz": {"HSE06": -26.7, "DD-PBE0": -27.2, "r²SCAN": -28.9, "PBEsol": -24.4}, "core's_part_of_a_in_HSE06_MHz": 4.51, "axial_b_MHz": {"HSE06": -6.18, "DD-PBE0": -6.18, "r²SCAN": -6.62, "PBEsol": -6.29}, "principal_values_in_HSE06_MHz": [-39.0, -20.7, -20.3], "axis_of_b_in_HSE06": "0.33 0.10 0.94", "quadrupole_coupling_eQVzz/h_MHz": {"HSE06": -5.39, "DD-PBE0": -5.44, "r²SCAN": -5.16, "PBEsol": -5.05}, "η_in_HSE06": 0.4}, {"nucleus": "²⁹Si", "count": 2, "place_Å": "-0.09 -1.78 2.35", "from_the_nearest_atom_with_the_most_spin_Å": 3.42, "neighbours": "1 O at 1.64 Å and 3 N at 1.66 to 1.76 Å", "spin_on_each_atom": {"HSE06": 0.018, "DD-PBE0": 0.018, "r²SCAN": 0.019, "PBEsol": 0.02}, "spin_in_its_sphere_in_HSE06": {"s": 0.003, "p": 0.007, "d": 0.004}, "isotropic_a_MHz": {"HSE06": -29.9, "DD-PBE0": -29.1, "r²SCAN": -31.6, "PBEsol": -32.9}, "axial_b_MHz": {"HSE06": -2.85, "DD-PBE0": -2.82, "r²SCAN": -3.0, "PBEsol": -2.91}, "principal_values_in_HSE06_MHz": [-35.6, -27.2, -26.9], "axis_of_b_in_HSE06": "-0.21 0.55 0.81"}, {"nucleus": "²⁹Si", "count": 1, "place_Å": "-1.41 0.99 -2.44", "from_the_nearest_atom_with_the_most_spin_Å": 2.49, "neighbours": "1 O at 1.62 Å, 3 N at 1.71 to 1.74 Å and 1 P at 2.49 Å", "spin_on_each_atom": {"HSE06": 0.088, "DD-PBE0": 0.088, "r²SCAN": 0.089, "PBEsol": 0.088}, "spin_in_its_sphere_in_HSE06": {"p": 0.015, "d": 0.02}, "isotropic_a_MHz": {"HSE06": 5.3, "DD-PBE0": 6.93, "r²SCAN": 4.2, "PBEsol": -3.38}, "axial_b_MHz": {"HSE06": -6.67, "DD-PBE0": -6.55, "r²SCAN": -6.89, "PBEsol": -7.08}, "principal_values_in_HSE06_MHz": [12.3, 11.6, -8.04], "axis_of_b_in_HSE06": "-0.51 0.00 0.86"}], "agreement_between_methods": {"about": "Each is against HSE06. The overlap is 1 − Σ|s − s′|/Σ(|s| + |s′|) over all atoms, and is 1 where their spins are the same. The counts and the mean are over the shells above that have a principal value of 5 MHz or more in HSE06, and the mean is of the changes' sizes, in the principal value whose axis lies nearest to that of HSE06's largest.", "DD-PBE0": {"overlap_of_the_atoms'_spins": 0.99, "shells_with_the_same_sign_of_a": "7 of 7", "same_strongest_shell": true, "mean_change_in_the_largest_principal_value_percent": 4}, "r²SCAN": {"overlap_of_the_atoms'_spins": 0.99, "shells_with_the_same_sign_of_a": "7 of 7", "same_strongest_shell": true, "mean_change_in_the_largest_principal_value_percent": 7}, "PBEsol": {"overlap_of_the_atoms'_spins": 0.97, "shells_with_the_same_sign_of_a": "6 of 7", "same_strongest_shell": true, "mean_change_in_the_largest_principal_value_percent": 18}}, "host_crystal": {"space_group": "Cmc2_1", "primitive_cell_Å": ["0.0000 0.0000 4.8559", "4.4423 2.7505 0.0000", "-4.4423 2.7505 0.0000"], "supercell_matrix": [[-2, 2, 1], [-2, -2, -1], [0, -2, 1]], "nearest_image_Å": 13.5}, "run_times": ["a rough start in PBEsol or PBEsol+U, an HSE06 relaxation, and the couplings in HSE06 and then in the three other methods, in VASP (160 atoms): 2,993 s on 16 vCPUs (Intel Xeon)."]}